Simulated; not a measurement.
{"formula": "C19H11NO3", "space_group": "P-1", "property": "band gap", "method": {"name": "HSE06, without phonons or spin–orbit coupling, but for the values that name the coupling", "program": "dft", "known_error": ""}, "notes": ["HSE06's band edges were sought on its k-mesh, at points where the ground state's bands lie at or near their edges, and where its own levels pointed to a narrower gap. So a place that symmetry doesn't fix is usually taken from those bands, and is only rough.", "Coordinates of k are in the reciprocal axes of the conventional cell."], "structure": {"cell": {"a": 7.094, "b": 9.607, "c": 10.305, "alpha": 70.12, "beta": 83.72, "gamma": 77.84}, "sites": [["C", "2i", 0.0638, 0.4459, 0.2974], ["C", "2i", 0.1271, 0.4692, 0.1604], ["C", "2i", 0.1581, 0.1008, 0.0782], ["C", "2i", 0.1697, 0.9626, 0.3269], ["C", "2i", 0.1766, 0.3442, 0.405], ["C", "2i", 0.1965, 0.106, 0.944], ["C", "2i", 0.2118, 0.9653, 0.1892], ["C", "2i", 0.2167, 0.832, 0.4354], ["C", "2i", 0.2897, 0.9735, 0.9179], ["C", "2i", 0.3044, 0.3867, 0.1349], ["C", "2i", 0.3058, 0.6976, 0.4102], ["C", "2i", 0.3069, 0.8285, 0.1641], ["C", "2i", 0.3344, 0.9514, 0.7845], ["C", "2i", 0.3442, 0.8386, 0.0239], ["C", "2i", 0.3502, 0.6952, 0.2777], ["C", "2i", 0.3571, 0.2649, 0.3789], ["C", "2i", 0.3933, 0.3732, 0.0027], ["C", "2i", 0.3972, 0.779, 0.8168], ["C", "2i", 0.4178, 0.2872, 0.2424], ["H", "2i", 0.0396, 0.5476, 0.0768], ["H", "2i", 0.0756, 0.4933, 0.6796], ["H", "2i", 0.0801, 0.1982, 0.1041], ["H", "2i", 0.0987, 0.0662, 0.3452], ["H", "2i", 0.1228, 0.3241, 0.5112], ["H", "2i", 0.156, 0.208, 0.8579], ["H", "2i", 0.186, 0.8317, 0.5409], ["H", "2i", 0.257, 0.6244, 0.8189], ["H", "2i", 0.3401, 0.5946, 0.4967], ["H", "2i", 0.4193, 0.5919, 0.2589], ["H", "2i", 0.4418, 0.1851, 0.463], ["O", "2i", 0.2344, 0.7352, 0.7878], ["O", "2i", 0.3126, 0.042, 0.6696], ["O", "2i", 0.3242, 0.4304, 0.8882], ["N", "2i", 0.4308, 0.7241, 0.9677]], "relaxed_in": "r²SCAN+rVV10", "starting_structure": "a measured one from the Crystallography Open Database"}, "values": {"band_gap_eV": 2.83, "gap_type": "indirect", "valence_top_at": "zone-boundary point k = (0, 0.5, 0.5)", "conduction_bottom_at": "zone-boundary point k = (0.5, 0.5, 0.5)", "least_direct_gap_eV": 2.9, "least_direct_gap_at": "near k = (0.02, 0.09, 0.23)", "band_gap_with_spin_orbit_eV": 2.83}, "ground_state": {"method": "r²SCAN+rVV10", "program": "dft", "energy_above_hull_meV_per_atom": 221, "band_gap_eV": 2.21, "magnetic_order": "none"}, "notes_on_the_results": {"notes": ["Spin–orbit coupling doesn't change the gap in r²SCAN on this structure, and so is taken not to change HSE06's.", "The remaining notes are on the crystal's structure and ground state.", "Its volume ends 6% smaller than in the measured structure from which it began. The calculation leaves out thermal and zero-point expansion."]}, "run_times": {"this_property": ["HSE06 single point with band energies (68 atoms, 18 k-points, bands at 8 k-points): 27 s on 32 vCPUs (AMD EPYC).", "r²SCAN single point, 2 runs (68 atoms): 9 s (18 k-points) and 21 s (60 k-points) on 16 vCPUs (Intel Xeon).", "r²SCAN single point with band energies, 2 runs (68 atoms, 18 k-points): 26 s (bands at 77 k-points) and 32 s (bands at 39 k-points) on 16 vCPUs (Intel Xeon).", "r²SCAN+SOC single point with band energies (68 atoms, 18 k-points, with a search for the band edges over many further k-points): 52 s on 16 vCPUs (Intel Xeon).", "Together these used 52 vCPU-minutes.", "Of these, the runs added for a study of the band edges with spin–orbit coupling (methods run: r²SCAN, r²SCAN+SOC) used 37 vCPU-minutes.", "A calculation may also rest on runs that weren't added for it."]}}